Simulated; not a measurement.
{"fragment": "Si2", "formula": "Si2", "face": "CoSi₂(111)", "about": "Part of a survey of atoms and small clusters of C, B, Si and P, some with N or O, which a precursor or co-reactant might leave in the thermal atomic layer deposition of CoSi2 on itself. The slab was cut from the crystal at rev-vdW-DF2's lattice (a = 5.349 Å), and is 10.7 Å thick, with its lowest 50% of atoms held and Si outermost. In rev-vdW-DF2 it had the lowest surface energy of 18 endings of 9 low-index faces that aren't polar, each in its smallest cell, at chemical potentials midway between those of the film's equilibria with its two neighbouring solids. In rev-vdW-DF2's tests of this slab with Cl, CO and an adatom, a finer k-mesh than the energies' moved an energy of adsorption by up to 0.02 eV (1.6%), a wider cell (where the site was the same) by 0.01 eV (1.2%), and more held layers by 0.09 eV (7.5%), where the percentages are of those energies' mean size.", "method": "Plane-wave PAW DFT. rev-vdW-DF2 made the structures and vibrations, from starts that learned potentials proposed, and r²SCAN+rVV10, optB88-vdW and RPBE are single points on those structures. optB88-vdW is close kin to rev-vdW-DF2, so their agreement shows little, and RPBE has no dispersion, so it binds large fragments too weakly. A star marks what is adsorbed. Each fragment is alone in its cell on a clean face, where a film that grows is crowded and rough. Energies are electronic, with no zero-point energy unless they say so. The slab is Co36Si72, with its lowest 54 atoms held, in a cell of 1.12 nm² by 25 Å, with a dipole correction. Its k-mesh is 2×2 shifted for structures and 3×3 shifted for energies, which are extrapolated from a Gaussian smearing of 0.2 eV. Each energy had a search for lower electronic states. rev-vdW-DF2's also tested for a magnet, and the other methods have spin only where it found one. Free molecules and solids were relaxed in rev-vdW-DF2 too, in cells and meshes of their own, and each method has one cutoff for them and the slab. Atoms count as bonded within 1.22 times the sum of their covalent radii plus 0.1 Å, and hollows of different stacking aren't told apart. Wavenumbers are with the slab held still, so by the reduced mass the stretch of a bond to one of its atoms is too low, by up to about half where that atom is much the lighter.", "search": "The learned potential PET-MAD relaxed 40 starts, which were made by docking it at random sites. It then tried 16 changes to the lowest. Another learned potential relaxed 48 more starts. DFT relaxed 3 of the proposed structures.", "known_errors": ["Against 9 binding energies of H, O and small molecules on Ru, Rh and Ir, derived from measurements, the mean absolute error was 0.33 eV (29% of the mean size) in rev-vdW-DF2, 0.49 (43%) in r²SCAN+rVV10, 0.33 (29%) in optB88-vdW and 0.29 (25%) in RPBE. In rev-vdW-DF2, all of them were too strong. RPBE's error is mostly that of NH₃ and two alkanes, which it binds too weakly or not at all. In rev-vdW-DF2, 7 differences between them of over 0.2 eV (0.61 on average) were 25% off, and 100% had the right sign. So rev-vdW-DF2 missed our pass mark (0.2 eV and 25%, with differences under 50% off and 85% right in sign). Trends between faces are barely tested. No measured case had a halogen, a precursor or a large ligand, or was on Mo or a compound.", "No measured case had B, Si, P, a bare cluster or a C–C scission, and the error in an energy of formation grows with each atom.", "A random 75 early fragments were searched again, about three times as hard and from another seed. In rev-vdW-DF2 that found a state over 0.1 eV lower (3% of a mean formation energy) in 6 of them, by at most 0.8 eV. The larger ones among them had had about 50 to 65 starts on PET-MAD, where later ones have 112."], "formation_energy_eV": {"reaction": "2 SiH4(g) → Si2* + 4 H2(g)", "rev-vdW-DF2": -0.15, "r²SCAN+rVV10": -0.22, "optB88-vdW": 0.19, "RPBE": 0.17, "range": "0.41 eV, 225% of their mean size (0.41 eV without RPBE)", "signs": "differ"}, "formation_energy_per_atom_eV": {"rev-vdW-DF2": -0.07, "r²SCAN+rVV10": -0.11, "optB88-vdW": 0.1, "RPBE": 0.09}, "in_rev-vdW-DF2": {"bonded": "Si to 2 Co and 4 Si; Si to 1 Co and 2 Si", "bonds_to_the_slab_Å": {"Si1–Si(s)": [2.3, 2.57, 2.59, 2.6], "Si1–Co(s)": [2.43, 2.44], "Si2–Co(s)": [2.45], "Si2–Si(s)": [2.58, 2.6]}, "own_bonds_Å": {"Si1–Si2": 2.45}, "bader_charge_e": 0.29, "bader_charges_e": {"Si1": 0.12, "Si2": 0.18}, "work_function_eV": {"clean": 5.15, "with_it": 5.02}, "d_band_centre_of_the_bonded_atoms_when_clean_eV": -1.26, "largest_move_of_a_slab_atom_Å": 0.34, "wavenumbers_cm-1": "101 140 200 203 249 397", "structure_Å": "Si1 0.00 0.00 0.97; Si2 -0.02 2.34 1.67; Si(s) 0.00 0.47 -1.56; Co(s) 1.76 -0.70 -0.56; Co(s) -1.76 -0.70 -0.56; Si(s) -0.01 -2.14 0.14; Si(s) -1.89 1.55 0.09; Si(s) 1.88 1.55 0.09; Co(s) 0.00 2.64 -0.76"}, "run_times": ["a search for a fragment's poses with the learned potential PET-MAD (110 atoms): 145 s on 16 vCPUs (AMD EPYC).", "relaxations with a learned potential, and not DFT (110 atoms): 7 s on one shared H100.", "rev-vdW-DF2 relaxation of a slab, 4 runs (108 to 110 atoms): 32 to 152 s each on 16 vCPUs (AMD EPYC, Intel Xeon).", "rev-vdW-DF2 single point on a slab, with a search for lower electronic states, 3 runs (108 to 110 atoms): 21 to 468 s each on 16 vCPUs (AMD EPYC, Intel Xeon).", "r²SCAN+rVV10 single point on a slab, with a search for lower electronic states, 2 runs (108 to 110 atoms): 135 to 294 s each on 16 vCPUs (AMD EPYC, Intel Xeon).", "optB88-vdW single point on a slab, with a search for lower electronic states, 2 runs (108 to 110 atoms): 38 to 61 s each on 16 vCPUs (AMD EPYC, Intel Xeon).", "RPBE single point on a slab, with a search for lower electronic states, 2 runs (108 to 110 atoms): 31 to 42 s each on 16 vCPUs (AMD EPYC, Intel Xeon).", "rev-vdW-DF2 force constants of an adsorbate by finite differences in the DFT code (110 atoms): 140 s on 16 vCPUs (AMD EPYC)."]}